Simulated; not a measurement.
{"formula": "Sr2ZnSbP", "space_group": "P2_1/m", "property": "point defect", "of": {"defect": "interstitial H"}, "method": {"name": "r²SCAN+rVV10 supercell at one k-point, searched from several starting structures in PBEsol, corrected for its size, and set against HSE06's band edges", "program": "VASP 6.6.1, with our DFT code for the band edges and the permittivity, and pydefect 0.10.1 for the correction", "known_error": "Hydrogen's levels were 0.07 eV from measured ones on average in eight semiconductors; formation energies were 0.5 eV off for Schottky and Frenkel pairs, nearly all in halides, and a like calculation of neutral oxygen vacancies was 0.8 eV off."}, "notes": ["Charges from +1 to −1 were calculated, in a supercell of 50 atoms whose images lie 11.1 Å apart. There, at one mean-value k-point, away from Γ, VASP relaxed eleven defect structures with PBEsol, and then, with r²SCAN+rVV10, the best at each charge that the defect held. A relaxation stops, often at its first step in the second functional, once it is predicted to gain under 4 meV more in the first or 8 meV in the second, and that gain is counted. One that runs out of steps may have up to 50 meV left. The size correction (after Kumagai and Oba) uses a static permittivity of 12.8 to 18.1 by axis.", "H₂ is taken as no richer than at 1000 K and 1 bar, and all else is at 0 K.", "Only its likeliest places were calculated, so a lower one may have been missed. Only the nearest neighbours are listed, so longer bonds may be left out.", "The remaining notes are on the crystal's structure and ground state.", "Without spin–orbit coupling, a narrow gap in r²SCAN+rVV10 of a compound of Sb, Te, Hg or Tl can be too wide as well as too narrow."], "values": {"host_band_gap_eV": 0.99, "stable_charges": [1, -1], "transition_levels": [{"charges": "+1/-1", "above_valence_band_eV": 0.18, "below_conduction_band_eV": 0.81}], "formation_energy_with_fermi_level_at_valence_band_top_eV": {"+1": 0.8, "-1": 1.17}, "formation_energy_with_fermi_level_in_mid_gap_eV": 0.67, "growth_for_these_energies": {"favours_the_defect": "most", "chemical_potentials_from_elements_at_0_K_eV": {"H": -0.71}, "in_equilibrium_with": ["H₂ gas at 1000 K and 1 bar"]}}, "structure": {"cell": {"a": 7.528, "b": 4.423, "c": 9.309, "beta": 106.76}, "sites": [["Sr", "2e", 0.1894, 0.25, 0.3951], ["Sr", "2e", 0.2263, 0.25, 0.9698], ["Zn", "2e", 0.5143, 0.25, 0.7379], ["Sb", "2e", 0.6901, 0.25, 0.3018], ["P", "2e", 0.8259, 0.25, 0.8234]], "relaxed_in": "r²SCAN+rVV10", "starting_structure": "a calculated one from the Alexandria database"}, "ground_state": {"method": "r²SCAN+rVV10", "program": "our DFT code", "energy_above_hull_meV_per_atom": 9, "magnetic_order": "none"}, "notes_on_the_results": {"notes": ["Aligned by the mean electrostatic potential, HSE06's valence-band top lies 0.22 eV below r²SCAN+rVV10's, and its conduction-band bottom 0.13 eV above r²SCAN+rVV10's, whose gap is 0.65 eV with the supercell's settings. These values leave out spin–orbit coupling, which narrows the ground state's gap by 0.03 eV. Unless it is said below, a deep level stays put while those edges move, so its depth changes by that edge's shift.", "The level (+1/−1) takes more than one electron at once (negative U), and there the charge 0 lies 0.17 eV higher by a hydrogen-like estimate.", "At a charge of +1, it has 1 P at 1.45 Å. At a charge of −1, it has 1 Zn at 1.70 Å and 1 Sr at 2.39 Å."]}, "run_times": {"this_property": ["Our DFT code, r²SCAN single point, 2 runs (10 atoms): 16 s (36 k-points) and 20 s (140 k-points) on 4 vCPUs (AMD EPYC).", "Our DFT code, r²SCAN single point with band energies (10 atoms, 72 k-points, bands at 134 k-points): 14 s on 16 vCPUs (AMD EPYC).", "Our DFT code, r²SCAN single point with band energies, 2 runs (10 atoms, 72 k-points): 12 s (bands at 16 k-points) and 14 s (bands at 15 k-points) on 4 vCPUs (AMD EPYC).", "Our DFT code, HSE06 single point with band energies (10 atoms, 48 k-points, bands at 1 k-point): 1.7 min on 16 vCPUs (Intel Xeon).", "Our DFT code, r²SCAN single point with band energies (10 atoms, 72 k-points, bands at 4 k-points): 16 s on 4 vCPUs (Intel Xeon).", "Our DFT code, r²SCAN DFPT Γ-point phonons, permittivity and Born charges with their ground state (10 atoms, 72 k-points, 216-point k-mesh for the density and further k-points of its own for the field's response): 2.6 min on 16 vCPUs (Intel Xeon).", "pydefect, finite-size charge corrections, 11 runs: 1 to 2 s each on 4 vCPUs (AMD EPYC), summing to 16 s.", "Its runs, timed or not, include those on the perfect crystal, and any on an element, but not those behind its hull of competing phases."]}}